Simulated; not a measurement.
{"series": "Ions by the loss of NMe2 from M(SiH3)(NMe2)3, in the gas", "what_changes": "the central atom, M", "about": "These values are gathered from the members' own records, and the series may have further members that aren't given here. A pair of members is compared in the methods that have both. The methods disagree on it if two put it in opposite orders, each by more than any stated margin, and it's otherwise too close to tell if one is within that margin. Signs are counted likewise. A percentage is null where the mean size is within the margin. Agreement between methods doesn't show that they're right.", "quantities": [{"quantity": "the threshold at 0 K of dissociative attachment, with the electron on what is lost, in eV", "methods_and_checks": ["A threshold is the least energy that an electron has to bring for the parts at rest, with no barrier or resonance calculated, and a negative one means that the step gives out energy. Single points in PySCF, in a triple-zeta basis with diffuse functions (quadruple zeta for CCSD(T)), on ωB97X-D3(BJ) structures, with a shared spin–orbit shift and, unless the value is vertical, zero-point energy. A member may never have been made. Each ion has the lowest form that any start reached. Other isomers weren't searched for, and may lie lower. Thresholds of attachment aren't checked against measurements."], "members": [{"member": "e⁻ + Ti(SiH3)(NMe2)3 → Ti(SiH3)(NMe2)2 + NMe2⁻", "ωB97M-V": 3.0, "PBE0-D3(BJ)": 3.06, "r²SCAN-D4": 3.16, "B2GP-PLYP-D3(BJ)": 3.42}, {"member": "e⁻ + Zr(SiH3)(NMe2)3 → Zr(SiH3)(NMe2)2 + NMe2⁻", "ωB97M-V": 3.58, "PBE0-D3(BJ)": 3.48, "r²SCAN-D4": 3.38, "B2GP-PLYP-D3(BJ)": 3.7}, {"member": "e⁻ + Hf(SiH3)(NMe2)3 → Hf(SiH3)(NMe2)2 + NMe2⁻", "ωB97M-V": 3.96, "PBE0-D3(BJ)": 3.83, "r²SCAN-D4": 3.74, "B2GP-PLYP-D3(BJ)": 4.05}], "agreement": {"margin": 0.05, "all methods": {"on_each_member's_sign": {"agree": 3, "disagree": 0}, "on_each_pair's_order": {"agree": 3, "disagree": 0}}, "PBE0-D3(BJ) against ωB97M-V": {"on_each_member's_sign": {"agree": 3, "disagree": 0}, "on_each_pair's_order": {"agree": 3, "disagree": 0}, "mean_difference": -0.0567, "mean_absolute_difference_as_percent_of_the_mean_size": 2.8, "mean_absolute_difference_in_changes_between_members_as_percent_of_their_mean_size": 19.8}, "r²SCAN-D4 against ωB97M-V": {"on_each_member's_sign": {"agree": 3, "disagree": 0}, "on_each_pair's_order": {"agree": 3, "disagree": 0}, "mean_difference": -0.0867, "mean_absolute_difference_as_percent_of_the_mean_size": 5.5, "mean_absolute_difference_in_changes_between_members_as_percent_of_their_mean_size": 39.6}, "B2GP-PLYP-D3(BJ) against ωB97M-V": {"on_each_member's_sign": {"agree": 3, "disagree": 0}, "on_each_pair's_order": {"agree": 3, "disagree": 0}, "mean_difference": 0.21, "mean_absolute_difference_as_percent_of_the_mean_size": 6.0, "mean_absolute_difference_in_changes_between_members_as_percent_of_their_mean_size": 34.4}}}, {"quantity": "the threshold at 0 K of dissociative ionisation, in eV", "methods_and_checks": ["A threshold is the least energy that an electron has to bring for the parts at rest, with no barrier or resonance calculated, and a negative one means that the step gives out energy. Single points in PySCF, in a triple-zeta basis with diffuse functions (quadruple zeta for CCSD(T)), on ωB97X-D3(BJ) structures, with a shared spin–orbit shift and, unless the value is vertical, zero-point energy. A member may never have been made. Each ion has the lowest form that any start reached. Other isomers weren't searched for, and may lie lower. The check that follows covers only the members that are marked as within it. On 16 measured thresholds of dissociative ionisation (of halomethanes, three hydrides and three carbonyls), ωB97M-V is off by a mean of 0.25 eV (2.1%), which passes the limit of 3% that was set beforehand, as do its trends."], "members": [{"member": "e⁻ + Ti(SiH3)(NMe2)3 → Ti(SiH3)(NMe2)2⁺ (rearranged) + NMe2 + 2 e⁻", "note": "Ti(SiH3)(NMe2)2⁺ has 1 new Si–N contact at a bonding distance (1.80 Å). So this value isn't comparable with an intact ion's. The methods disagree on the spin of Ti(SiH3)(NMe2)2⁺: the singlet is lower in r²SCAN-D4 and B2GP-PLYP-D3(BJ), by up to 0.03 eV. The relaxed Ti(SiH3)(NMe2)2⁺ is taken as the triplet in every method.", "ωB97M-V": 9.45, "PBE0-D3(BJ)": 9.56, "r²SCAN-D4": 9.77, "B2GP-PLYP-D3(BJ)": 9.96}, {"member": "e⁻ + Zr(SiH3)(NMe2)3 → Zr(SiH3)(NMe2)2⁺ + NMe2 + 2 e⁻", "ωB97M-V": 9.83, "PBE0-D3(BJ)": 9.63, "r²SCAN-D4": 9.56, "B2GP-PLYP-D3(BJ)": 9.85}, {"member": "e⁻ + Hf(SiH3)(NMe2)3 → Hf(SiH3)(NMe2)2⁺ + NMe2 + 2 e⁻", "ωB97M-V": 10.13, "PBE0-D3(BJ)": 9.93, "r²SCAN-D4": 9.89, "B2GP-PLYP-D3(BJ)": 10.13}], "agreement": {"margin": 0.05, "all methods": {"on_each_member's_sign": {"agree": 3, "disagree": 0}, "on_each_pair's_order": {"agree": 2, "disagree": 1}}, "PBE0-D3(BJ) against ωB97M-V": {"on_each_member's_sign": {"agree": 3, "disagree": 0}, "on_each_pair's_order": {"agree": 3, "disagree": 0}, "mean_difference": -0.0967, "mean_absolute_difference_as_percent_of_the_mean_size": 1.7, "mean_absolute_difference_in_changes_between_members_as_percent_of_their_mean_size": 45.6}, "r²SCAN-D4 against ωB97M-V": {"on_each_member's_sign": {"agree": 3, "disagree": 0}, "on_each_pair's_order": {"agree": 2, "disagree": 1}, "mean_difference": -0.0633, "mean_absolute_difference_as_percent_of_the_mean_size": 2.8, "mean_absolute_difference_in_changes_between_members_as_percent_of_their_mean_size": 86.8}, "B2GP-PLYP-D3(BJ) against ωB97M-V": {"on_each_member's_sign": {"agree": 3, "disagree": 0}, "on_each_pair's_order": {"agree": 2, "disagree": 1}, "mean_difference": 0.177, "mean_absolute_difference_as_percent_of_the_mean_size": 1.8, "mean_absolute_difference_in_changes_between_members_as_percent_of_their_mean_size": 75.0}}}, {"quantity": "the threshold at 0 K of dissociative attachment, with the electron on what remains, in eV", "methods_and_checks": ["A threshold is the least energy that an electron has to bring for the parts at rest, with no barrier or resonance calculated, and a negative one means that the step gives out energy. Single points in PySCF, in a triple-zeta basis with diffuse functions (quadruple zeta for CCSD(T)), on ωB97X-D3(BJ) structures, with a shared spin–orbit shift and, unless the value is vertical, zero-point energy. A member may never have been made. Each ion has the lowest form that any start reached. Other isomers weren't searched for, and may lie lower. Thresholds of attachment aren't checked against measurements."], "members": [{"member": "e⁻ + Ti(SiH3)(NMe2)3 → Ti(SiH3)(NMe2)2⁻ + NMe2", "ωB97M-V": 2.58, "PBE0-D3(BJ)": 2.62, "r²SCAN-D4": 2.77, "B2GP-PLYP-D3(BJ)": 3.21}, {"member": "e⁻ + Zr(SiH3)(NMe2)3 → Zr(SiH3)(NMe2)2⁻ + NMe2", "ωB97M-V": 3.47, "PBE0-D3(BJ)": 3.27, "r²SCAN-D4": 3.15, "B2GP-PLYP-D3(BJ)": 3.7}, {"member": "e⁻ + Hf(SiH3)(NMe2)3 → Hf(SiH3)(NMe2)2⁻ + NMe2", "note": "The triplet of Hf(SiH3)(NMe2)2⁻ lies too close to its singlet to be sure of its spin. In ωB97M-V, Hf(SiH3)(NMe2)2⁻ is a mixture of spins (⟨S²⟩ is 0.30, against 0.00 for a pure singlet), and no energy is corrected for that.", "ωB97M-V": 4.06, "PBE0-D3(BJ)": 3.85, "r²SCAN-D4": 3.72, "B2GP-PLYP-D3(BJ)": 4.19}], "agreement": {"margin": 0.05, "all methods": {"on_each_member's_sign": {"agree": 3, "disagree": 0}, "on_each_pair's_order": {"agree": 3, "disagree": 0}}, "PBE0-D3(BJ) against ωB97M-V": {"on_each_member's_sign": {"agree": 3, "disagree": 0}, "on_each_pair's_order": {"agree": 3, "disagree": 0}, "mean_difference": -0.123, "mean_absolute_difference_as_percent_of_the_mean_size": 4.5, "mean_absolute_difference_in_changes_between_members_as_percent_of_their_mean_size": 16.9}, "r²SCAN-D4 against ωB97M-V": {"on_each_member's_sign": {"agree": 3, "disagree": 0}, "on_each_pair's_order": {"agree": 3, "disagree": 0}, "mean_difference": -0.157, "mean_absolute_difference_as_percent_of_the_mean_size": 8.4, "mean_absolute_difference_in_changes_between_members_as_percent_of_their_mean_size": 35.8}, "B2GP-PLYP-D3(BJ) against ωB97M-V": {"on_each_member's_sign": {"agree": 3, "disagree": 0}, "on_each_pair's_order": {"agree": 3, "disagree": 0}, "mean_difference": 0.33, "mean_absolute_difference_as_percent_of_the_mean_size": 9.8, "mean_absolute_difference_in_changes_between_members_as_percent_of_their_mean_size": 33.8}}}]}